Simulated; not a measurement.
{"formula": "ThRh2Ge2", "space_group": "I4/mmm", "property": "dilute substitutional solute", "of": {"solute": "W"}, "method": {"name": "r²SCAN supercell, relaxed in a fixed cell and corrected for its strain", "program": "dft", "known_error": "In pure non-magnetic metals, plain r²SCAN missed 22 measured heats of solution by 0.13 eV on average and up to 0.5, 32 changes of volume by 0.6 Å³ and up to 3.8, with transition metals' the worst, and 18 bindings with a vacancy by 0.07 eV and up to 0.2, and all three heats at saturation were 0.3 to 0.7 eV too high; no compound was checked."}, "notes": ["One atom of W took the place of one of Rh or Ge or Th in a supercell of 50 atoms that repeats every 9.3 Å, and the atoms were relaxed in the fixed cell. Each of three unlike sites was calculated.", "The values leave out spin–orbit coupling.", "The remaining notes are on the crystal's structure and ground state.", "A real form can lie above another if it is made at high pressure or temperature. DFT can also misrank two forms, as r²SCAN puts rutile above anatase, and hcp Co above bcc."], "caution": "Some of these results are doubtful; see the notes after them.", "structure": {"cell": {"a": 4.176, "c": 10.388}, "sites": [["Th", "2a", 0, 0, 0], ["Rh", "4d", 0, 0.5, 0.25], ["Ge", "4e", 0, 0, 0.3777]], "relaxed_in": "r²SCAN", "starting_structure": "a calculated one from the Materials Project"}, "values": {"replaces": "Rh", "heat_of_solution_from_its_element_eV": 1.07, "chemical_potential_of_the_replaced_atom_for_that_heat_from_its_element_eV": -0.97, "heat_of_solution_at_saturation_eV": 1.07, "change_of_volume_Å3_per_solute_atom": 4.5}, "ground_state": {"method": "r²SCAN", "program": "dft", "energy_above_hull_meV_per_atom": 23, "magnetic_order": "none"}, "notes_on_the_results": {"notes": ["Its heat of solution on Rh is 1.07 eV, counted from bcc W (space group Im-3m). That is for the growth of the host that favours the solute most, with a chemical potential, counted from the element at 0 K, of −0.97 eV for Rh, in equilibrium with solid Th₂Rh₃Ge₅ (structure by analogy) and solid Th₃Rh₄Ge₄ (structure by analogy). The heat would be 2.01 eV on Ge and 3.44 eV on Th, in the growth that favours each. So those differences needn't be site preferences. The W prefers the site of Rh to that of Ge by 1.23 eV where the host is grown poorest in Rh or Th, and the site of Rh to that of Ge by 0.64 eV where it is poorest in Ge. None of the compounds of W that were calculated would form first in that growth, so the heat at saturation is the same. The higher the heat at saturation, the less dissolves.", "With the W on Rh, relaxing moves the nearest atoms: 4 Ge by 0.01 Å outwards; 4 Rh by 0.03 Å outwards. The W stays on the site, and as nearest neighbours has 4 Ge at 2.49 Å and 4 Rh at 2.98 Å. By the cell's stress and the host's bulk modulus, each atom of W would swell the crystal by 4.5 Å³, or 25% of a mean atom's volume. The W has next to no moment.", "On Ge the W would change the volume by +5.0 Å³, and has 4 Rh at 2.47 Å and 1 Ge at 2.51 Å. On Th it would change the volume by −6.9 Å³, ends 0.88 Å off the site, and has 4 Ge at 2.70 Å and 2 Rh at 2.92 Å.", "No site between the atoms was calculated. Each cell was relaxed again after the W had been pushed 0.3 Å off its place, so that no symmetry could hold it. That lowered the cell's energy by 0.28 eV for the lone W on Th, and the results above are for that form. A lower form may still have been missed. Zero-point motion and the entropy of vibrations are left out.", "The remaining notes are on the crystal's structure and ground state.", "The crystal lies 23 meV per atom above another structure of this formula, one built by analogy in space group P4/nmm."]}, "run_times": {"this_property": ["Choice of a supercell: 2 s on 16 vCPUs (Intel Xeon).", "r²SCAN single point, 11 runs: from 34 s (50 atoms, 18 k-points, spin-polarised) to 9.6 min (50 atoms, 175 k-points, spin-polarised) on 16 vCPUs, summing to 42 min.", "r²SCAN relaxation in a fixed cell, 12 runs (50 atoms, 18 k-points): from 37 s (4 steps) to 8.8 min (spin-polarised, 9 steps) on 16 vCPUs (Intel Xeon), summing to 34 min.", "Together these used 20 vCPU-hours.", "Its runs, timed or not, include those on the perfect crystal, but not any shared ones behind its elements' energies and its competing phases."]}}